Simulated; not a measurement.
{"formula": "PbSe", "space_group": "Fm-3m", "property": "a dopant's or impurity's charge states, levels and formation energy", "of": {"defect": "F on Se's site"}, "series": ["Guests on Se's site in PbSe (Fm-3m)", "F on Se's site in different crystals"], "results": {"r²SCAN+rVV10": {"method": {"name": "r²SCAN+rVV10 supercell at one k-point, searched from several starting structures in PBEsol, corrected for its size, and set against HSE06's band edges, with the energies of the states that are stable or nearly so from a larger supercell of 128 atoms at four k-points", "program": "VASP 6.6.1 for the supercells and the alignment of the band edges, and our DFT code for the host's permittivities, gap in HSE06 and competing phases, with our own scripts for the search, the relaxations and the size correction", "known_error": "As it's run here, 16 levels of single donors were 0.12 eV from measured ones on average, or 39% of their mean depth. It gave no value for 4 more, which may be the harder ones. For impurities of all sorts it missed our pass mark in Ge, since it lacked over a fifth of the levels and it often mistook the change from one guest to another: 29 levels were 24% of the gap off on average, and mostly too high. The tests of the method as it's run here weren't blind: the calculation, and our rules for which values count, were refined after results on those cases had been seen, though nothing was fitted to them. With earlier builds and no larger supercell, a blind test missed our pass mark on 20 donors, whose depths were 0.15 eV from measured ones on average (75% of the mean depth). Formation energies were checked only for 8 interstitial 3d metals in Si, and were 0.43 eV (16%) from measured ones on average, and mostly too low.", "formation_energies": "They are VASP's, all raised by 0.04 eV, which is our DFT code's difference from it on single points at a charge of +1, each with its own elements. That is because VASP's PAW files here are lighter."}, "values": {"host_band_gap_in_HSE06_eV": 0.72, "stable_charges": [1, 0], "further_charges_may_be_stable": true, "transition_levels": [{"charges": "+1/0", "rests_on": "a hydrogen-like model with r²SCAN's band mass", "above_valence_band_eV": 0.72, "below_conduction_band_eV": 0.0, "kind": "shallow donor"}], "formation_energy_with_fermi_level_at_valence_band_top_eV": {"+1": 0.32, "0": 1.04}, "formation_energy_with_fermi_level_in_mid_gap_eV": 0.68, "growth_for_these_energies": {"favours_the_defect": "most", "chemical_potentials_from_elements_at_0_K_eV": {"F": -3.89, "Se": -1.33}, "in_equilibrium_with": ["elemental Pb", "solid PbF₂ from the Materials Project"]}}, "bader_charges": {"method": "Bader's partition of r²SCAN+rVV10's density in our DFT code, on VASP's structures and spins, in units of e. They are usually much smaller than formal charges.", "by_the_cell's_charge": {"+1": {"guest": -0.82, "atom_that_it_replaces": -0.96, "nearest_neighbours": [{"element": "Pb", "count": 3, "mean_charge": 1.06, "in_the_perfect_crystal": 0.96}]}}}, "second_code": {"method": "Our DFT code repeated the stable states in r²SCAN+rVV10 as single points on VASP's structures and spins, with its own PAW files and its own energies of the elements. It then searched each for a lower electronic state, with the spin free and the atoms held. The structures, the band edges, any change in a larger supercell and any hydrogen-like estimate are taken from the first calculation, so those aren't checked.", "formation_energy_from_the_elements_in_mid_gap": {"VASP_eV": -1.92, "dft_eV": -1.88, "difference_as_percent": 2.2}, "search_by_charge": {"+1": "It found no state more than 0.05 eV lower."}}}, "HSE06": {"method": {"name": "HSE06 supercell at one k-point, with the atoms relaxed from where r²SCAN+rVV10 left them after a search in PBEsol, and corrected for its size, with r²SCAN+rVV10's changes of energy in a larger supercell of 128 atoms at four k-points", "program": "Our DFT code, after the semilocal runs in VASP 6.6.1, with our own scripts for the search, the relaxations and the size correction", "known_error": "As it's run here, 19 levels of single donors were 0.10 eV from measured ones on average, or 32% of their mean depth. It gave no value for 1 more, which may be the harder ones. For impurities of all sorts it missed our pass mark in Ge, since it lacked over a fifth of the levels and it often mistook the change from one guest to another: 30 levels were 24% of the gap off on average, and mostly too high. The tests of the method as it's run here weren't blind: the calculation, and our rules for which values count, were refined after results on those cases had been seen, though nothing was fitted to them. With an earlier build of VASP, no larger supercell and the atoms held, a blind test missed our pass mark on 20 donors, whose depths were 0.13 eV from measured ones on average (59% of the mean depth)."}, "values": {"host_band_gap_eV": 0.72, "stable_charges": [1, 0], "further_charges_may_be_stable": true, "transition_levels": [{"charges": "+1/0", "rests_on": "a hydrogen-like model with r²SCAN's band mass", "above_valence_band_eV": 0.72, "below_conduction_band_eV": 0.0, "kind": "shallow donor"}]}, "second_code": {"method": "For a random sample, VASP repeated this study in HSE06 with its own PAW files, from the same structures of r²SCAN's, which it relaxed. It shares the host's gap, the step from the supercell's k-point to the valence-band top, the permittivity and r²SCAN's changes in a larger supercell. It tried only the spins that r²SCAN had, and made no search for a lower state.", "formation_energy_from_the_elements_in_mid_gap": {"dft_eV": -1.9, "VASP_eV": -1.95, "difference_as_percent": -2.6}, "result": "Neither code has a settled deep level."}}, "DD-RSH-CAM": {"method": {"name": "DD-RSH-CAM supercell at one k-point, with the atoms relaxed from where r²SCAN+rVV10 left them after a search in PBEsol, and corrected for its size, with r²SCAN+rVV10's changes of energy in a larger supercell of 128 atoms at four k-points", "program": "Our DFT code, after the semilocal runs in VASP 6.6.1, with our own scripts for the search, the relaxations and the size correction", "known_error": "As it's run here, 20 levels of single donors were 0.15 eV from measured ones on average, or 50% of their mean depth, and mostly too deep. For impurities of all sorts it missed our pass mark in Ge, since it lacked over a fifth of the levels and it often mistook the change from one guest to another: 30 levels were 23% of the gap off on average, and mostly too high. The tests of the method as it's run here weren't blind: the calculation, and our rules for which values count, were refined after results on those cases had been seen, though nothing was fitted to them. With an earlier build of VASP, no larger supercell and the atoms held, a blind test missed our pass mark on 17 donors, whose depths were 0.19 eV from measured ones on average (79% of the mean depth)."}, "values": {"host_band_gap_eV": 0.54, "stable_charges": [1, 0], "further_charges_may_be_stable": true, "transition_levels": [{"charges": "+1/0", "rests_on": "a hydrogen-like model with r²SCAN's band mass", "above_valence_band_eV": 0.54, "below_conduction_band_eV": 0.0, "kind": "shallow donor"}]}, "second_code": {"method": "For a random sample, VASP repeated this study in DD-RSH-CAM with its own PAW files, from the same structures of r²SCAN's, with the atoms held. It shares the host's gap before the atoms relax, the step from the supercell's k-point to the valence-band top, the permittivity and r²SCAN's changes in a larger supercell. It tried only the spins that r²SCAN had, and made no search for a lower state.", "no_value": "Its levels aren't settled, since not every run finished soundly."}}}, "agreement": "The functionals r²SCAN+rVV10, HSE06 and DD-RSH-CAM agree that this defect can turn positive (a donor level), and that it is stable at a charge of +1 and 0. A level counts here however deep it is, and needn't dope the crystal. Further charges may be stable in each. The one level that can be compared is (+1/0): r²SCAN+rVV10, HSE06 and DD-RSH-CAM make it shallow by the same hydrogen-like model, and differ by under 1% of the gap. These results aren't independent: the hybrids start from r²SCAN+rVV10's structures and spins, or from each other's, and try no other charge, and r²SCAN+rVV10 takes HSE06's band edges.", "formation_energy_from_the_elements_in_mid_gap": {"about": "The guest comes from its element at 0 K, and any atom that it replaces returns to its own, so no compound limits their chemical potentials. The Fermi level is in the middle of HSE06's gap, and each method has its own lowest charge there. The elements have r²SCAN's structures and magnetic orders in each method, but for weak moments and moves worth under 0.05 eV, and any change that r²SCAN found in a larger supercell is added in each. Unless it's noted otherwise, the r²SCAN and rev-vdW-DF2 values are VASP's, shifted by our DFT code's difference from it on single points in r²SCAN. The HSE06 value comes from the same code and supercells as its levels, with no dispersion forces. The rev-vdW-DF2 value comes from single points in VASP on r²SCAN's structures and spins, at each charge within 0.5 eV of the lowest in r²SCAN. HSE06's and rev-vdW-DF2's formation energies haven't been checked against measurements.", "r²SCAN+rVV10": {"program": "VASP, shifted towards our DFT code", "charge": 1, "energy_eV": -1.88}, "HSE06": {"program": "our DFT code", "charge": 1, "energy_eV": -1.9, "by_charge_with_fermi_level_at_valence_band_top_eV": {"+1": -2.26}}, "rev-vdW-DF2": {"program": "VASP, shifted towards our DFT code", "charge": 1, "energy_eV": -1.87}, "agreement": {"on_the_sign": "they agree", "spread_eV": 0.03, "spread_as_percent_of_the_mean_size": 2}}, "explaining_quantities": {"about": "These are for the first supercell, and the charges that came out stable, except those whose energy is only an estimate. Each functional relaxes from the last one's structure, and stops once it's predicted to gain under 8 meV more (16 in r²SCAN, after its first step), so distances may be a few hundredths of an Å off its own minimum, or still the last one's. One k-point can split bonds that should be equal, by as much as 6% for a soft centre in a narrow gap, and so a splitting of that size doesn't show a real distortion. A guest's move off its site may be false too. Orbitals are Kohn–Sham ones at the supercell's one k-point, which misses the band edges, and count from that functional's own valence-band top with no correction for the cell's charge, so they aren't transition levels. The nearest atoms needn't all be bonded.", "host_band_edges_on_r²SCAN+rVV10's_structure_with_the_mean_potentials_aligned": {"r²SCAN+rVV10": {"valence_band_top_eV": 0.0, "conduction_band_bottom_eV": 0.57}, "HSE06": {"valence_band_top_eV": -0.12, "conduction_band_bottom_eV": 0.61}}, "host_static_permittivity_in_r²SCAN_principal_values": [215.4, 215.4, 215.4], "r²SCAN+rVV10": {"moments_and_shares": "within VASP's atomic spheres", "nearest_atoms_of_the_replaced_atom_Å": {"Pb": [3.07, 3.07, 3.07, 3.07, 3.07, 3.07]}, "by_charge": {"+1": {"nearest_atoms_Å": {"Pb": [2.52, 2.53, 2.71, 3.68, 3.7, 3.7]}, "guest_off_its_site_Å": 0.75, "largest_move_of_a_host_atom_Å": 0.2, "the_cell's_moment_μB": 0, "highest_filled_orbital": {"eV": -0.39, "percent_on_the_guest": 0}, "lowest_empty_orbital": {"eV": 0.72, "percent_on_the_guest": 1}}}}, "HSE06": {"moments_and_shares": "Hirshfeld's and Voronoi's, in our DFT code", "nearest_atoms_of_the_replaced_atom_Å": {"Pb": [3.07, 3.07, 3.07, 3.07, 3.07, 3.07]}, "by_charge": {"+1": {"nearest_atoms_Å": {"Pb": [2.52, 2.53, 2.75], "Se": [3.76, 3.76, 3.76]}, "guest_off_its_site_Å": 0.79, "largest_move_of_a_host_atom_Å": 0.25, "the_cell's_moment_μB": 0, "highest_filled_orbital": {"eV": -0.46, "percent_on_the_guest": 0}, "lowest_empty_orbital": {"eV": 0.98, "percent_on_the_guest": 4}}}}, "DD-RSH-CAM": {"moments_and_shares": "Hirshfeld's and Voronoi's, in our DFT code", "nearest_atoms_of_the_replaced_atom_Å": {"Pb": [3.07, 3.07, 3.07, 3.07, 3.07, 3.07]}, "by_charge": {"+1": {"nearest_atoms_Å": {"Pb": [2.48, 2.49, 2.72], "Se": [3.72, 3.72, 3.73]}, "guest_off_its_site_Å": 0.84, "largest_move_of_a_host_atom_Å": 0.24, "the_cell's_moment_μB": 0, "highest_filled_orbital": {"eV": -0.48, "percent_on_the_guest": 0}, "lowest_empty_orbital": {"eV": 0.79, "percent_on_the_guest": 4}}}}}, "structure": {"host": {"relaxed_in": "r²SCAN+rVV10", "relaxed_by": "our DFT code", "cell": {"a": 6.141}, "sites": [["Pb", "4a", 0, 0, 0], ["Se", "4b", 0.5, 0.5, 0.5]], "starting_structure": "a measured one from the Crystallography Open Database"}, "defect_in_r²SCAN+rVV10": {"supercell_vectors_Å": [[9.211, 0.0, -9.211], [0.0, 9.211, -9.211], [9.211, 9.211, 0.0]], "the_16_nearest_atoms_from_the_guest_by_charge_Å": {"+1": [["Pb", -0.43, -0.36, 2.46], ["Pb", 2.47, -0.36, -0.44], ["Pb", -0.47, 2.62, -0.48], ["Pb", -0.51, -3.61, -0.51], ["Pb", -3.64, -0.42, -0.49], ["Pb", -0.49, -0.42, -3.64], ["Se", -0.38, 2.67, 2.65], ["Se", 2.66, 2.67, -0.39], ["Se", 2.68, -0.37, 2.67], ["Se", -0.38, -3.46, 2.63], ["Se", 2.64, -3.46, -0.4], ["Se", -3.45, -0.38, 2.65], ["Se", -3.46, 2.65, -0.41], ["Se", 2.67, -0.38, -3.46], ["Se", -0.4, 2.65, -3.47], ["Pb", 2.61, 2.7, 2.61]]}}}, "notes": {"on all the methods": ["Charges from +1 to −1 were calculated, in a supercell of 54 atoms whose images lie 13.0 Å apart. There, at one mean-value k-point, away from Γ, VASP relaxed 22 defect structures with PBEsol, and then, with r²SCAN+rVV10, the best at each charge that the defect held. A relaxation stops, often at its first step in the second functional, once it is predicted to gain under 4 meV more in the first or 8 meV in the second (16 after its first step), and that gain is counted. One that runs out of steps may have up to 50 meV left. The size correction (after Kumagai and Oba) uses a static permittivity of over 200. Of the structures in PBEsol, 12 began from random distortions, at a charge of +1. Where PBEsol left other forms near the best there, the lowest few were relaxed in r²SCAN+rVV10 too. That stage found no clearly lower state that is counted. Since the first supercell's size can decide between close structures, one more of them, at a charge of +1, was relaxed in r²SCAN+rVV10 in a larger one too. No clearly lower state came of that.", "At a charge of −1 the extra electrons spread widely from each of the search's usual starting structures that settled in PBEsol, whose conduction band lies too low. So three distorted starting structures were relaxed again at a k-point where that band lies 0.86 eV higher. None gave a settled structure with those electrons localised in the gap. A DX centre isn't ruled out.", "Only the nearest neighbours are listed, so longer bonds may be left out.", "Every value leaves out spin–orbit coupling, which in r²SCAN+rVV10 narrows the host's gap by 0.54 eV (95%).", "The host was relaxed with its symmetry kept. On a coarser k-mesh that both codes took, VASP's gap with the supercell's PAW files differs from our DFT code's in HSE06 by +0.020 eV (+2.7%), and in DD-RSH-CAM by +0.061 eV (+11.4%). The conduction-band bottom is set by our DFT code's gap, so depths below it from VASP's cells would change by as much against VASP's own.", "DD-RSH-CAM's share of exact exchange comes from the electronic permittivity in r²SCAN, and wasn't made self-consistent. Fitted to the screening in the random-phase approximation on r²SCAN's bands, its inverse range is 1.19 Å⁻¹.", "Spin–orbit coupling closes the host's gap in r²SCAN, or nearly does, and may invert its bands, so that gap's change may understate how far the edges move.", "The search can still miss a lower structure. In 91 settled defects of a random sample, twelve further random starting structures at each charge that they held lowered the least energy at some Fermi level by over 0.1 eV in 11, in r²SCAN's first supercell. The median of those falls was 0.4 eV (17% of the gap), and the largest 1.9 eV. Counting unstable charges too, 27 of 424 states fell by over 0.1 eV. This record's values include no such further random structures.", "To scale any error here, 0.1 eV is 14% of this crystal's gap in HSE06. The tests and other runs of ours that the methods' notes cite mostly used earlier builds of the programs."], "on r²SCAN+rVV10": ["Aligned by the mean electrostatic potential, HSE06's valence-band top lies 0.12 eV below r²SCAN+rVV10's, and its conduction-band bottom 0.03 eV above r²SCAN+rVV10's, whose gap is 0.57 eV with the supercell's settings. Unless it is said below, a deep level stays put while those edges move, so its depth changes by that edge's shift.", "With r²SCAN+rVV10, VASP also relaxed the states that are stable or nearly so in a larger supercell, of 128 atoms whose images lie 17.4 Å apart, and corrected them likewise. That changed their energies by +0.04 eV at +1. In that cell they and the perfect crystal were last relaxed with four k-points in place of one, which by itself changed their energies by up to 0.01 eV. The results include those changes, while the structures are the first cell's. Any other charge takes the change of the nearest one that was repeated. Counting from the valence-band top, the first cell alone gave (+1/0) shallow, under 0.01 eV from the conduction-band bottom by a hydrogen-like model.", "The level (+1/0) is shallow: no deeper state of its electron was found by a search that began in PBEsol, and a hydrogen-like model with a calculated band mass of 0.17 free-electron masses binds it by under 0.01 eV.", "At a charge of +1, it has 3 Pb at 2.52 to 2.71 Å, where Se had 6 Pb at 3.07 Å (of which 3 Pb are now 3.69 Å away), and lies 0.7 Å off the site.", "F₂ is taken as no richer than at 1000 K and 1 bar, and all else is at 0 K.", "The chemical potentials rest on energies at 0 K in r²SCAN+rVV10, by our DFT code, of the elements, the host and any competing phases, each relaxed within its symmetry and searched for lower magnetic states in small cells. Those phases were picked from lists of known and predicted crystals by earlier calculations and learned potentials' estimates, so one may have been missed. Unmeasured cells that seem to be only the host with a little of the guest weren't counted."], "on HSE06": ["Our DFT code then relaxed the perfect cell and two of the defect's structures in HSE06, on the same lattice but without dispersion forces. The perfect cell's atoms hardly moved. The valence-band top is the perfect cell's highest level, moved by HSE06's step from its k-point to the true top, and the gap of 0.7 eV is HSE06's by our DFT code.", "At each structure's end our DFT code searched for a lower electronic state, with the net spin free. The atoms were held in that search, so it can miss a state that is lower only once they have moved. For the states that count it found none more than 0.03 eV lower.", "With r²SCAN+rVV10, VASP also relaxed the states that are stable or nearly so in a larger supercell, of 128 atoms whose images lie 17.4 Å apart, and corrected them likewise. That changed their energies by +0.04 eV at +1. In that cell they and the perfect crystal were last relaxed with four k-points in place of one, which by itself changed their energies by up to 0.01 eV. HSE06 wasn't run in that cell, and its energies at those charges are given the same changes. Any other charge takes the change of the nearest one that was repeated.", "As the Fermi level rises through the gap, the defect's charge goes from +1 to 0. (+1/0) is shallow: no deeper state of its electron was found, and a hydrogen-like model with a calculated band mass of 0.17 free-electron masses binds it by under 0.01 eV. No negative state was found to be stable in the gap.", "Counting from the valence-band top, the study from r²SCAN+rVV10's energies, in the same gap, has (+1/0) shallow, under 0.01 eV from the conduction-band bottom by a hydrogen-like model.", "At a charge of +1, it has 3 Pb at 2.52 to 2.75 Å, where Se had 6 Pb at 3.07 Å (of which 3 Pb are now 3.76 to 3.80 Å away), and lies 0.8 Å off the site.", "In HSE06 some of the charge is in a band at a charge of 0, so that state is left out.", "The defect's own relaxation in HSE06 gained 0.02 eV at +1.", "These further numbers aren't settled. A state at a charge of 0 isn't counted, since some of the charge is in a band. If it is counted, then by HSE06's own states, at +1 and 0, (+1/0) lies 0.10 eV inside the conduction band. The energy of so spread an electron depends on the cell. At its one k-point, the perfect crystal's lowest empty level lies 0.36 eV above the conduction-band bottom, and the electron gains up to 0.08 eV by exchange with itself.", "A shallow level's depth isn't the hybrid's own, since the model takes the mass and permittivity that the study in r²SCAN used."], "on DD-RSH-CAM": ["Our DFT code then relaxed the perfect cell and two of the defect's structures in DD-RSH-CAM, on the same lattice but without dispersion forces. The perfect cell's atoms hardly moved. The valence-band top is the perfect cell's highest level, moved by DD-RSH-CAM's step from its k-point to the true top, and the gap of 0.5 eV is DD-RSH-CAM's by our DFT code. DD-RSH-CAM's share of exact exchange falls from 100% at short range to 6% at long range, which is the inverse of the crystal's electronic permittivity, and is half way between at 0.4 Å.", "At each structure's end our DFT code searched for a lower electronic state, with the net spin free. The atoms were held in that search, so it can miss a state that is lower only once they have moved. For the states that count it found none more than 0.03 eV lower.", "With r²SCAN+rVV10, VASP also relaxed the states that are stable or nearly so in a larger supercell, of 128 atoms whose images lie 17.4 Å apart, and corrected them likewise. That changed their energies by +0.04 eV at +1. In that cell they and the perfect crystal were last relaxed with four k-points in place of one, which by itself changed their energies by up to 0.01 eV. DD-RSH-CAM wasn't run in that cell, and its energies at those charges are given the same changes. Any other charge takes the change of the nearest one that was repeated.", "As the Fermi level rises through the gap, the defect's charge goes from +1 to 0. (+1/0) is shallow: no deeper state of its electron was found, and a hydrogen-like model with a calculated band mass of 0.17 free-electron masses binds it by under 0.01 eV. No negative state was found to be stable in the gap.", "Counting from the valence-band top, the study from r²SCAN+rVV10's energies, in HSE06's gap of 0.7 eV, has (+1/0) shallow, under 0.01 eV from the conduction-band bottom by a hydrogen-like model.", "At a charge of +1, it has 3 Pb at 2.48 to 2.72 Å, where Se had 6 Pb at 3.07 Å (of which 3 Pb are now 3.79 to 3.83 Å away), and lies 0.8 Å off the site.", "In DD-RSH-CAM some of the charge is in a band at a charge of 0, so that state is left out.", "The defect's own relaxation in DD-RSH-CAM gained 0.02 eV at +1.", "These further numbers aren't settled. A state at a charge of 0 isn't counted, since some of the charge is in a band. If it is counted, then by DD-RSH-CAM's own states, at +1 and 0, (+1/0) lies 0.09 eV inside the conduction band. The energy of so spread an electron depends on the cell. At its one k-point, the perfect crystal's lowest empty level lies 0.36 eV above the conduction-band bottom, and the electron gains up to 0.10 eV by exchange with itself.", "A shallow level's depth isn't the hybrid's own, since the model takes the mass and permittivity that the study in r²SCAN used."]}, "run_times": ["HSE06 single point, with a search for lower states, in our DFT code (54 atoms): 730 s on 8 vCPUs (Intel Xeon).", "HSE06 relaxation, with a search for lower states, in our DFT code, 3 runs (54 atoms): 418 to 4,070 s each on 8 vCPUs (Intel Xeon).", "HSE06 band edges of the host in our DFT code (2 atoms): 22 s on 16 vCPUs (Intel Xeon).", "DD-RSH-CAM single point, with a search for lower states, in our DFT code (54 atoms): 1,768 s on 8 vCPUs (Intel Xeon).", "DD-RSH-CAM relaxation, with a search for lower states, in our DFT code, 3 runs (54 atoms): 890 to 2,554 s each on 8 vCPUs (AMD EPYC, Intel Xeon).", "DD-RSH-CAM band edges of the host in our DFT code (2 atoms): 9 s on 16 vCPUs (AMD EPYC).", "HSE06 single point of a reference in our DFT code, 2 runs (2 to 3 atoms): 5 to 26 s each on 8 vCPUs (AMD EPYC).", "r²SCAN+rVV10 single point, with a search for lower states, in our DFT code, 2 runs (54 atoms): 113 to 116 s each on 8 vCPUs (Intel Xeon).", "r²SCAN+rVV10 single point of a reference in our DFT code, 2 runs (2 to 3 atoms): 4 to 11 s each on 8 vCPUs (AMD EPYC, Intel Xeon)."]}